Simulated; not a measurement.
{"formula": "Ni2VTeSe2", "space_group": "P2_1/m", "property": "magnetic ground state among collinear orders", "method": {"name": "r²SCAN+rVV10", "program": "dft", "known_error": "On metals of V to Ni other than oxides and halides in our tests, it told rightly whether a magnet has a net moment or is an antiferromagnet in 82 of 96, made strong magnets' net moments 14% too large on average, and gave moments to 13 of 22 that have no magnetic order. Its competing phases and elements may have used any of our builds. Put on one zero, their energies agreed within 0.13 meV per atom in nine of ten, but about one magnetic run in fifty ended in another state."}, "notes": ["The moments are spins alone, and a site's is that within a sphere whose radius is about 0.4 of its atom's shortest bond.", "A label such as Ni1 counts that element's sites, in the structure's order.", "The values with spin–orbit coupling rest on a further run, with no atom moved and the spins started along c. All the others leave it out.", "Plain r²SCAN's moments in the antiferromagnetic metals that we tested were about right where the measured ones are large, but 1 to 2 μB too high where those are about 2 μB or less. Plain r²SCAN also gives moments, small or large, to many metals that have no magnetic order.", "Without a U, r²SCAN+rVV10 can turn an insulating sulfide or selenide with moments into a metal, as r²SCAN did GaV₄S₈ in our tests, though most such metals had no gap in HSE06 either."], "caution": "Some of these results are doubtful; see the notes after them.", "structure": {"cell": {"a": 7.121, "b": 3.47, "c": 9.901, "beta": 106.9}, "sites": [["Ni", "2e", 0.0545, 0.25, 0.4345], ["Ni", "2e", 0.5931, 0.25, 0.0884], ["V", "2e", 0.2179, 0.25, 0.6966], ["Te", "2e", 0.5968, 0.25, 0.8295], ["Se", "2e", 0.7227, 0.25, 0.4857], ["Se", "2e", 0.9319, 0.25, 0.1863]], "relaxed_in": "r²SCAN+rVV10", "starting_structure": "a calculated one from the Open Quantum Materials Database"}, "values": {"magnetic_order": "antiferromagnetic", "kind_of_order_is_decided_in_this_method": true, "net_moment_μB_per_formula_unit": 0.0, "site_moments_μB": {"Ni1": [0.06, -0.06], "Ni2": [0.32, -0.32], "V": [1.01, -1.01], "Te": [0.04, -0.04], "Se2": [0.06, -0.06]}, "with_spin_orbit": {"sizes_of_spin_moments_μB": {"Ni": {"from": 0.06, "to": 0.32}, "V": 1.02}}, "without_it_on_the_same_k_points": {"sizes_of_spin_moments_μB": {"Ni": {"from": 0.06, "to": 0.32}, "V": 1.01}}, "list_of_orders": [{"order": "the ground state's order (spins opposed in all of the V–V pairs at 4.56 Å, none at 6.42 Å and none at 6.59 Å)", "energy_meV_per_magnetic_atom": -4.2}, {"order": "spins opposed in all of the Ni1–V pairs at 2.52 Å, none of the V–V pairs at 4.56 Å, none of the Ni1–V pairs at 5.97 Å, none of the V–V pairs at 6.42 Å and all at 6.59 Å (0.3 μB on Ni)", "energy_meV_per_magnetic_atom": -1.8}, {"order": "spins opposed in all of the V–V pairs at 4.56 Å, none at 6.42 Å and all at 6.59 Å", "energy_meV_per_magnetic_atom": -0.4}, {"order": "parallel spins on V with Ni1 and Ni2 opposed (0.3 μB on Ni)", "energy_meV_per_magnetic_atom": 0}]}, "ground_state": {"method": "r²SCAN+rVV10", "program": "dft", "energy_above_hull_meV_per_atom": 77}, "notes_on_the_results": {"notes": ["By their coarse meshes of k-points, the list's energies can be several meV off.", "Spins are parallel out to 3.47 Å, and opposed in all of the V–V pairs at 4.56 Å and in none at 6.42 Å. The spins form (100) layers 3.0 to 3.8 Å apart, two up and two down.", "This is the lowest state found from 44 collinear starts. The list's distances and energies, per V, are from rougher runs with fewer k-points, on the structure relaxed from parallel spins. With the two compared states relaxed and with the full k-points, this state lies 6.4 meV per V below the state whose large V spins are parallel. The list leaves out further states, from +5.2 up."]}}